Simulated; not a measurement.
{"formula": "CaLaRh2Al4", "space_group": "Amm2", "property": "Bader charges", "method": {"name": "r²SCAN, with Bader's analysis of the density", "program": "our DFT code", "known_error": "In our tests on over 100 crystals, our DFT code's and VASP's mean charges of an element differed by 0.01 e in the median, and by about 0.3 e at most, in perchlorates, where our DFT code's match a calculation with all the electrons."}, "notes": ["Sites are numbered by element in the order of the structure's list, and are given only where an element's atoms differ by 0.05 e or more.", "A Bader charge is not an oxidation state: in a salt it's usually smaller, and in an alloy it also counts how the atoms share the space.", "Our own script averages the atoms' charges, and gives any maximum of the density on a bond between two like atoms of a non-metal or metalloid to those atoms.", "Electrons between the atoms, as in an electride, count as an atom's unless the density has a maximum there."], "values": {"mean_charges_e": {"Ca": 1.36, "La": 1.35, "Rh": -3.39, "Al": 1.02}, "charges_of_unlike_sites_e": {"Rh1": -3.63, "Rh2": -3.15}, "mean_basin_volumes_Å3": {"Ca": 14.2, "La": 23.1, "Rh": 33.4, "Al": 14.2}}, "structure": {"cell": {"a": 7.333, "b": 4.221, "c": 10.398}, "sites": [["Ca", "2a", 0, 0, 0], ["La", "2b", 0.5, 0, 0.1072], ["Rh", "2a", 0, 0, 0.2709], ["Rh", "2b", 0.5, 0, 0.8427], ["Al", "4c", 0.1868, 0, 0.7252], ["Al", "4c", 0.3024, 0, 0.385]], "relaxed_in": "r²SCAN", "starting_structure": "a calculated one from the Open Quantum Materials Database"}, "ground_state": {"method": "r²SCAN", "program": "our DFT code", "energy_above_hull_meV_per_atom": 6, "magnetic_order": "none"}, "run_times": {"this_property": ["Our DFT code, r²SCAN single point with Bader charges (8 atoms, 540 k-points): 38 s on 4 vCPUs (AMD EPYC)."]}}